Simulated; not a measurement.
{"formula": "GaP", "space_group": "F-43m", "property": "effective masses", "method": {"name": "r²SCAN without spin–orbit coupling or phonons, as the bare bands' conductivity masses, averaged over each edge's carriers at 300 K", "program": "The DFT code and BoltzTraP2 26.3.1", "known_error": "In our tests against HSE06 with spin–orbit coupling, r²SCAN's mean masses were 8% off for the electrons of 12 semiconductors and 13% off for the holes of nine, which were mostly too light."}, "notes": ["The distance to the next band is the least at one k-point, among the states within 0.1 eV of the edge.", "Spin–orbit coupling splits a degenerate valence top, and in our tests on nine cubic crystals made the holes' density-of-states mass 1.8 times lighter.", "Coordinates of k are in the reciprocal axes of the conventional cell.", "The remaining notes are on the crystal's structure and ground state.", "The gap in r²SCAN is typically 20 to 30% too narrow, by our tests."], "structure": {"cell": {"a": 5.451}, "sites": [["Ga", "4a", 0, 0, 0], ["P", "4c", 0.25, 0.25, 0.25]], "relaxed_in": "r²SCAN", "starting_structure": "a measured one from the Crystallography Open Database"}, "values": {"electron_mass_mₑ": 0.34, "electron_density_of_states_mass_mₑ": 1.3, "effective_density_of_conduction_states_at_300_K_per_cm3": 3.7e+19, "conduction_bottom_at": "near k = (0.85, 0, 0)", "distance_to_the_next_conduction_band_eV": 0.18, "hole_mass_mₑ": 0.41, "hole_density_of_states_mass_mₑ": 1.4, "effective_density_of_valence_states_at_300_K_per_cm3": 4.1e+19, "valence_top_at": "Γ", "distance_to_the_next_valence_band_eV": 0.0}, "measured": ["The measured electron mass is 0.25 mₑ, the transverse mass (quoted by Leveillee et al., arXiv:2301.02323, 2023).", "The measured hole mass is 0.54 mₑ, the heavy-hole mass, by cyclotron resonance (quoted by Leveillee et al., arXiv:2301.02323, 2023).", "Measured: electron mass 0.35 m_e (zincblende).", "Measured: electron mass 0.35 m_e (298 K).", "Measured: electron mass 0.25 m_e (n-type, cyclotron mass, B along [100], pulsed-field cyclotron resonance).", "Measured: hole mass 0.6 m_e (single value).", "Measured: hole mass 0.5 m_e (mean value).", "Measured: hole mass 0.67 m_e (sphalerite)."], "ground_state": {"method": "r²SCAN", "program": "dft", "energy_above_hull_meV_per_atom": 0, "magnetic_order": "none"}, "notes_on_the_results": {"notes": ["Three bands meet at the valence top."]}, "run_times": {"this_property": ["r²SCAN single point with band energies, 6 runs (2 atoms, 6×6×6 k-mesh): from 3 s (bands at 56 k-points) to 6 s (bands at 320 k-points) on 4 vCPUs, summing to 26 s.", "BoltzTraP2, band interpolation and Boltzmann transport (2 atoms, 5 bands, 652 irreducible k-points): 58 s on 4 vCPUs (AMD EPYC).", "Together these used 5.6 vCPU-minutes."]}}